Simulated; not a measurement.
{"formula": "Sc2MgRh3", "space_group": "P-3m1", "property": "relaxed structure and formation energy", "method": {"name": "r²SCAN", "program": "dft", "known_error": "On alloys and other crystals with few anions or none in our tests, it missed measured formation enthalpies by 0.05 eV per atom and volumes by 1.5% on average. Its competing phases and elements may have used any of our builds. Put on one zero, their energies agreed within 0.13 meV per atom in nine of ten, but about one magnetic run in fifty ended in another state."}, "notes": ["A learned potential took the relaxation's first steps, and DFT finished it. No distortion of lower symmetry was looked for, except any that an order of spins or orbitals brings, so the crystal may be unstable against one.", "The hull is built from a list of measured and predicted phases of these elements, in the same method. Most of those were relaxed by a learned potential and then loosely by DFT, which in a few left the potential's cell as it was.", "In our tests the cohesive energies of 22 transition metals missed by 0.4 eV per atom on average, and a compound carries its elements' errors in proportion.", "The states at the Fermi level are averaged over about 0.1 eV.", "A label such as Rh1 counts that element's sites, in the structure's order.", "The formation energy is relative to hcp Sc (ferromagnetic in r²SCAN, unlike the real metal; the moments lower that metal by about 40 meV per Sc atom), hcp Mg and fcc Rh."], "caution": "Some of these results are doubtful; see the notes after them.", "values": {"formation_energy_eV_per_atom": -0.94, "energy_above_hull_meV_per_atom": 0, "cohesive_energy_eV_per_atom": 5.29, "band_gap_eV": 0.0, "states_at_fermi_level_per_eV_per_atom": 0.26, "unenhanced_sommerfeld_coefficient_mJ_per_K2_per_mol_of_atoms": 0.61, "density_g_per_cm3": 7.37, "volume_Å3_per_atom": 15.89, "magnetic_order": "none", "dimensions_of_bonding": 3, "is_polar": false, "nearest_neighbours_Å": {"Sc–Rh": 2.7, "Mg–Rh": 2.73}, "neighbours": {"Sc": "8 Rh at 2.70 to 2.77 Å, 3 Mg at 3.13 Å and 3 Sc at 3.24 Å", "Mg": "8 Rh (2 at 2.73 and 6 at 2.76 Å) and 6 Sc at 3.13 Å", "Rh1": "2 Mg at 2.73 Å, 6 Sc at 2.77 Å and 6 Rh at 3.15 Å", "Rh2": "5 Sc (1 at 2.70, 3 at 2.72 and 1 at 2.76 Å), 3 Mg at 2.76 Å and 6 Rh (3 at 3.15 and 3 at 3.21 Å)"}, "lowest_mixture_of_other_formulas": [{"formula": "Sc3MgRh4", "space_group": "R-3m", "share_of_atoms": 0.667, "formation_energy_eV_per_atom": -0.976, "structure_is_from": "Alexandria"}, {"formula": "ScMgRh2", "space_group": "Fm-3m", "share_of_atoms": 0.333, "formation_energy_eV_per_atom": -0.838, "structure_is_from": "the Materials Project"}], "energy_above_that_mixture_meV_per_atom": -9}, "structure": {"cell": {"a": 4.491, "c": 5.459}, "sites": [["Sc", "2d", "1/3", "2/3", 0.3217], ["Mg", "1a", 0, 0, 0], ["Rh", "1b", 0, 0, 0.5], ["Rh", "2d", "1/3", "2/3", 0.8273]], "relaxed_in": "r²SCAN", "before_relaxation": {"source": "a guess, made by putting other elements into another crystal's structure, and relaxing or resizing it with learned potentials", "space_group": "P-3m1", "cell": {"a": 4.478, "c": 5.459}, "sites": [["Sc", "2d", "1/3", "2/3", 0.3224], ["Mg", "1a", 0, 0, 0], ["Rh", "1b", 0, 0, 0.5], ["Rh", "2d", "1/3", "2/3", 0.8294]]}}, "notes_on_the_results": {"notes": ["Learned potentials relaxed some other structures of this formula and put them higher, and DFT didn't calculate them, so one may still be lower. The nearest is in space group P4/mmm, and is estimated to lie about 15 meV per atom higher.", "The relaxed crystal is itself among the listed phases, one built by analogy with a form of Sc₂Rh₃Cd.", "No lower state came from starting with parallel spins."]}, "run_times": {"relaxation_and_ground_state": ["The learned potential PET-MAD, first guess at the structure, which DFT may not use (6 atoms): 21 s on 4 vCPUs (AMD EPYC).", "r²SCAN single point, 5 runs (6 atoms): from 9 s (448 k-points, spin-polarised, light settings) to 14 s (448 k-points, light settings) on 4 vCPUs (Intel Xeon), summing to 60 s.", "r²SCAN relaxation (6 atoms, 525 k-points, 5 steps): 23 s on 4 vCPUs (Intel Xeon).", "r²SCAN single point with band energies (6 atoms, 525 k-points, bands at 231 k-points): 23 s on 4 vCPUs (Intel Xeon).", "Together these used 8.5 vCPU-minutes."]}}